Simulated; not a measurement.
{"formula": "InV(BF4)F2", "space_group": "P1", "property": "one free layer's structure and bands, and the energy to peel it off the crystal", "method": {"name": "r²SCAN+U+rVV10 (U = 1 eV on V), with HSE06 for the gap that is marked so", "program": "dft", "known_error": "Layers with moments or a Hubbard U are all but untested against measurement, and in our tests of r²SCAN+rVV10 on others its exfoliation energies lay within the wide scatter of measurements for three crystals and 35% under the one measurement for a fourth, the gaps of 11 monolayers were on average a fifth narrower than tunnelling spectra give on a substrate (which itself narrows them), and the ionisation energies of three dichalcogenides were within 0.15 eV of the usual values on a substrate, so that with the narrow gaps their affinities came out 0.4 to 0.6 eV too large, while wide-gap BN's ionisation energy was 1.5 eV too small. Those tests were all without HSE06."}, "notes": ["Energies are for each Å² that the layer has in the crystal.", "A layer's two faces differ, and the crystal's layers all point one way, so the free layer's energy includes that of the field across it, which the crystal lacks.", "Here k is in the reciprocal vectors of the layer's cell.", "The layer is polar, so its ionisation energies and affinities are for its lower face and then its upper one, by the heights in its structure.", "The layer's gap and levels depend on the Hubbard U, and on the program: in our tests on three such layers, two programs' gaps differed by 0.03 to 0.5 eV.", "The layer's values leave out spin–orbit coupling.", "The free layer keeps the order of spins that it has within the crystal, and no other was tried.", "The layer was relaxed with about 14 Å of vacuum between its images, keeping its symmetry, and wasn't tested for distortions or unstable vibrations. Its cell is converged to about 0.3% by its stress, with any steps made between relaxations in fixed cells.", "The space group and the ground state are the bulk crystal's, as are the sizes of the errors in the later notes, though their warnings about the method hold for the layer too.", "The remaining notes are on the crystal's structure and ground state.", "In our tests on five chlorides and bromides, the gap in r²SCAN with a U was up to 1.5 eV too narrow. We have tested no fluoride, whose gap may be several eV too narrow.", "r²SCAN+U+rVV10 can choose the wrong magnetic order, or give one to a crystal that really has none."], "caution": "Some of these results are doubtful; see the notes after them.", "values": {"exfoliation_energy_meV_per_Å2": 8.7, "exfoliation_energy_meV_per_atom": 23, "layer_band_gap_eV": 2.09, "layer_gap_is_direct": true, "layer_valence_top_at": "k = (0, 0.5)", "layer_conduction_bottom_at": "k = (0, 0.5)", "layer_band_gap_hse06_eV": 2.99, "layer_ionisation_energy_eV": [4.85, 4.6], "layer_electron_affinity_eV": [2.76, 2.51], "layer_step_in_vacuum_level_eV": 0.25, "layer_magnetic_order": "ferromagnetic", "layer_net_moment_μB_per_formula_unit": 3.0, "layer_thickness_between_outermost_nuclei_Å": 4.16, "layer_strain_when_freed_percent": {"least": -6.8, "greatest": 2.7}, "layer_spacing_in_the_crystal_Å": 5.93, "shortest_contact_between_layers_Å": 3.22}, "structure": {"free_layer": {"layer_group_in_its_standard_setting": "p1", "cell": {"a": 4.839, "b": 5.09, "gamma": 113.14}, "columns": ["element", "x", "y", "height_Å", "moment_within_its_sphere_μB"], "atoms": [["In", 0.9956, 0.0003, 2.08, 0.0], ["V", 0.3283, 0.6965, -0.506, 2.2], ["B", 0.7638, 0.3294, -1.232, 0.0], ["F", 0.9995, 0.4933, -2.08, 0.0], ["F", 0.6564, 0.0409, -1.579, 0.0], ["F", 0.5331, 0.4268, -1.306, 0.01], ["F", 0.1268, 0.9537, 0.008, 0.02], ["F", 0.8875, 0.3678, 0.078, 0.0], ["F", 0.5407, 0.7622, 1.241, 0.02]], "relaxed_in": "r²SCAN+U+rVV10 (U = 1 eV on V)"}, "bulk_crystal": {"cell": {"a": 4.737, "b": 5.446, "c": 5.947, "alpha": 87.36, "beta": 85.99, "gamma": 66.5}, "sites": [["In", "1a", 0, 0, 0], ["V", "1a", 0.2777, 0.299, 0.4148], ["B", "1a", 0.6987, 0.6729, 0.5196], ["F", "1a", 0.0254, 0.0971, 0.358], ["F", "1a", 0.4634, 0.5836, 0.5056], ["F", "1a", 0.4974, 0.2093, 0.1134], ["F", "1a", 0.58, 0.9405, 0.5802], ["F", "1a", 0.8707, 0.6397, 0.3092], ["F", "1a", 0.9098, 0.5139, 0.6762]], "relaxed_in": "r²SCAN+U+rVV10 (U = 1 eV on V)", "starting_structure": "a calculated one from the Alexandria database"}}, "ground_state": {"method": "r²SCAN+U+rVV10", "program": "dft", "energy_above_hull_meV_per_atom": 146, "magnetic_order": "ferromagnetic", "kind_of_order_is_decided_in_this_method": false}, "notes_on_the_results": {"notes": ["Where the edges lie is less sure than the gap, since other valleys may come close.", "In HSE06, by the DFT code, at the same positions and without spin–orbit coupling or a dipole correction, the layer's gap is 2.99 eV. The crystal's gap in HSE06 is 3.46 eV.", "The shortest contact between the crystal's layers is In–F, which may be partly a chemical bond, unlike those in the van der Waals crystals of our tests.", "The remaining notes are on the crystal's structure and ground state.", "The magnetic order is undecided, since the lowest states are too close to rank with confidence."]}, "run_times": {"this_property": ["r²SCAN+U+rVV10 single point, 10 runs (9 atoms, 5×5×5 k-mesh, spin-polarised): 9 to 15 s each on 16 vCPUs (AMD EPYC), summing to 2.0 min.", "r²SCAN+U+rVV10 single point, 2 runs (9 atoms, 25 k-points, spin-polarised, cell with vacuum): 20 to 27 s each on 4 vCPUs (AMD EPYC).", "r²SCAN+U+rVV10 relaxation in a fixed cell, 9 runs (9 atoms, 25 k-points, spin-polarised, cell with vacuum): from 13 s (4 steps) to 17 s (6 steps) on 16 vCPUs (AMD EPYC), summing to 2.3 min.", "r²SCAN+U+rVV10 single point with band energies, 2 runs (9 atoms, 25 k-points, spin-polarised, cell with vacuum): 13 s (bands at 16 k-points) and 23 s (bands at 92 k-points) on 16 vCPUs (AMD EPYC).", "HSE06 single point with band energies, 2 runs (9 atoms, bands at 3 k-points, spin-polarised): 23 s (48 k-points) and 36 s (20 k-points, cell with vacuum) on 16 vCPUs (AMD EPYC).", "Together these used 97 vCPU-minutes."]}}